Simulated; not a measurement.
{"formula": "MoCo3Al2", "space_group": "P4/mmm", "property": "surface energy and work function", "of": {"face": "(1 0 3)", "termination": "MoCo3Al2, with MoCo3Al2 at 2.08 Å beneath it as cut"}, "method": {"name": "r²SCAN on a slab", "program": "dft", "known_error": "In our r²SCAN tests on four faces of Fe and Ni, work functions were 0.25 to 1.0 eV too low, and Fe's mean surface energy matched measurement; other magnets' are untested."}, "notes": ["The slab was started in the crystal's magnetic order, and no other was tried at the face.", "The surface stress is rough: in our test on one face of a metal, it went from 0.8 to 1.9 N/m with the mesh and the thickness.", "The moments are sizes, for each element's outermost atoms, however deep those lie. Each is within a sphere whose radius is about 0.4 of its atom's shortest bond, so a change in that bond at the face changes the value by that alone.", "The slab is bare and stoichiometric. A learned potential (PET-OMat) chose its cut and starting positions, from which r²SCAN relaxed it. A reconstruction may have been missed, and no other thickness was tried.", "The remaining notes are on the crystal's structure and ground state.", "r²SCAN puts the magnetic metals Cr, Fe and Co too low in energy beside many of their compounds, so one that has been made can seem unstable, most of all where that element is among its competing phases.", "r²SCAN can give a metal moments that are too large, or that the real one lacks, and can choose the wrong order."], "structure": {"cell": {"a": 2.78, "c": 9.361}, "sites": [["Mo", "1a", 0, 0, 0], ["Co", "1d", 0.5, 0.5, 0.5], ["Co", "2h", 0.5, 0.5, 0.1833], ["Al", "2g", 0, 0, 0.3452]], "relaxed_in": "r²SCAN", "starting_structure": "a calculated one from the Alexandria database", "slab": {"atoms": 60, "thickness_A": 10.4, "surface_cell": {"a": 5.56, "b": 12.54, "gamma": 90.0}}}, "values": {"surface_energy_J_per_m2": 2.49, "work_function_eV": 4.9, "tensile_surface_stress_averaged_over_directions_N_per_m": 1.8, "outer_atoms_move_out_from_slab_middle_A": {"Co": 0.01, "Al": 0.07, "Mo": -0.21}, "moment_within_spheres_of_topmost_atoms_μB": {"Co": 1.63}, "their_moment_within_spheres_in_the_crystal_μB": {"Co": 1.27}}, "ground_state": {"method": "r²SCAN", "program": "dft", "energy_above_hull_meV_per_atom": 43, "magnetic_order": "antiferromagnetic"}, "notes_on_the_results": {"notes": ["The cut breaks 23.0 Co–Al (2.44 to 2.48 Å), 11.5 Mo–Co (2.61 Å), 8.6 Co–Co (2.78 Å), 5.7 Al–Al (2.78 Å) and 2.9 Mo–Mo (2.78 Å) bonds per nm², for the two new faces together."]}, "run_times": {"this_property": ["The learned potential PET-OMat, first guess at the structure, which DFT may not use (12 atoms): 8 s on 4 vCPUs (AMD EPYC).", "The learned potential PET-OMat, screening and relaxations of candidate slabs, 4 runs: from 34 s (at most 96 atoms, 1 face) to 3.4 min (at most 96 atoms, 10 faces) on 16 vCPUs (AMD EPYC), summing to 6.1 min.", "r²SCAN relaxation in a fixed cell, 6 runs (spin-polarised, cell with vacuum): from 92 s (60 atoms, 21 k-points, 5 steps) to 15 min (48 atoms, 28 k-points, 11 steps) on 16 vCPUs, summing to 28 min.", "r²SCAN single point, 10 runs (spin-polarised): from 26 s (12 atoms, 1,372 k-points) to 10 min (48 atoms, 60 k-points, cell with vacuum) on 16 vCPUs, summing to 38 min.", "Together these used 19 vCPU-hours.", "These runs were for 6 cuts of its faces together."]}}